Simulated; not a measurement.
{"formula": "CsZn4As3", "space_group": "P4/mmm", "property": "band gap under pressure", "method": {"name": "r²SCAN, from cells of slightly less and more volume with the shape and atoms relaxed, at 0 K", "program": "dft", "known_error": "In our tests of r²SCAN on nine mostly stiff crystals without moments, the gap's dE/d ln V was on average 1.0 eV from the measured one and its dE/dP 7 meV per GPa, though a soft crystal's error per GPa can be many times that."}, "caution": "Some of these results are doubtful; see the notes after them.", "values": {"gap_slope_with_pressure_meV_per_GPa": 22.4, "gap_slope_with_log_volume_eV": -0.83, "least_direct_gap_slope_with_log_volume_eV": -0.83, "hydrostatic_bulk_modulus_GPa": 37.1}, "structure": {"cell": {"a": 4.171, "c": 10.708}, "sites": [["Cs", "1a", 0, 0, 0], ["Zn", "4i", 0, 0.5, 0.3473], ["As", "1b", 0, 0, 0.5], ["As", "2h", 0.5, 0.5, 0.2206]], "relaxed_in": "r²SCAN", "starting_structure": "a measured one from the Crystallography Open Database"}, "ground_state": {"method": "r²SCAN", "program": "dft", "energy_above_hull_meV_per_atom": 0, "band_gap_eV": 0.2, "magnetic_order": "none"}, "notes_on_the_results": {"notes": ["With 1% less and more volume (steps of 0.01 in ln V), and the shape and atoms relaxed, the pressure changes by +0.38 and −0.36 GPa, which is a bulk modulus of 37.1 GPa. Each 1% of volume changes a by 0.25% and c by 0.51%.", "The r²SCAN gap changes by +8 meV when squeezed and by −9 meV when stretched, so dE/d ln V is −0.83 eV and dE/dP is 22.4 meV per GPa.", "The gap stays direct, so the least direct gap has nearly the same slope.", "A slope of under 1 eV in the volume is within the method's error, so even its sign is unsure.", "The remaining notes are on the crystal's structure and ground state.", "Learned potentials relaxed some other structures of this formula and put them higher, and DFT didn't calculate them, so one may still be lower.", "In r²SCAN, a gap as narrow as this crystal's is often half the real one, or less."]}, "run_times": {"this_property": ["r²SCAN relaxation in a fixed cell, 5 runs (8 atoms, 196 k-points): from 12 s (1 step) to 20 s (3 steps) on 4 vCPUs (AMD EPYC), summing to 74 s.", "r²SCAN single point with band energies, 3 runs (8 atoms, 128 k-points, bands at 85 k-points): 15 to 19 s each on 4 vCPUs (AMD EPYC), summing to 53 s.", "Together these used 8.5 vCPU-minutes."]}}